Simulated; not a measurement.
{"formula": "LiInVCl6", "space_group": "P-31c", "property": "relaxed structure and formation energy", "method": {"name": "r²SCAN+U (U = 1 eV on V)", "program": "dft", "known_error": "On oxides and halides with a U in our tests, it missed measured formation enthalpies by 0.03 eV per atom and volumes by 1% on average. Its competing phases and elements may have used any of our builds. Put on one zero, their energies agreed within 0.13 meV per atom in nine of ten, but about one magnetic run in fifty ended in another state."}, "notes": ["A learned potential took the relaxation's first steps, and DFT finished it. No distortion of lower symmetry was looked for, except any that an order of spins or orbitals brings, so the crystal may be unstable against one.", "The hull is built from a list of measured and predicted phases of these elements, in the same method. Most of those were relaxed by a learned potential and then loosely by DFT, which in a few left the potential's cell as it was.", "The energies of the metals with a U, and of O₂, F₂ and Cl₂, each have a shift that is fitted to measured formation enthalpies.", "The formation energy is relative to bcc Li, tetragonal In, V's fitted energy and Cl₂'s fitted energy.", "Our list of phases has no other structure of this formula, so none was compared.", "Its gap is called direct or indirect in the zone of the magnetic cell, which is twice as large as the crystal's primitive cell and folds its bands.", "In our tests on five chlorides and bromides, the gap in r²SCAN with a U was up to 1.5 eV too narrow.", "r²SCAN+U can choose the wrong magnetic order, or give one to a crystal that really has none."], "structure": {"cell": {"a": 6.364, "c": 11.652}, "sites": [["Li", "2b", 0, 0, 0], ["In", "2c", "1/3", "2/3", 0.25], ["V", "2d", "2/3", "1/3", 0.25], ["Cl", "12i", 0.0048, 0.3483, 0.629]], "relaxed_in": "r²SCAN+U (U = 1 eV on V)", "before_relaxation": {"source": "a calculated one from the Alexandria database", "space_group": "P-31c", "cell": {"a": 6.433, "c": 11.717}, "sites": [["Li", "2b", 0, 0, 0], ["In", "2c", "1/3", "2/3", 0.25], ["V", "2d", "2/3", "1/3", 0.25], ["Cl", "12i", 0.0134, 0.3551, 0.6305]]}}, "values": {"formation_energy_eV_per_atom": -1.598, "energy_above_hull_meV_per_atom": 12, "band_gap_eV": 2.21, "gap_is_direct": false, "least_direct_gap_eV": 2.26, "density_g_per_cm3": 3.13, "volume_Å3_per_atom": 22.7, "magnetic_order": "antiferromagnetic", "kind_of_order_is_decided_in_this_method": true, "net_moment_μB_per_formula_unit": 0.0, "dimensions_of_bonding": 3, "is_polar": false, "nearest_neighbours_Å": {"V–Cl": 2.5, "In–Cl": 2.53, "Li–Cl": 2.67}, "neighbours": {"Li": "6 Cl at 2.67 Å [LiCl₆ octahedron]", "In": "6 Cl at 2.53 Å [InCl₆ octahedron, angles 85 to 92°]", "V": "6 Cl at 2.50 Å [VCl₆ octahedron]", "Cl": "1 V at 2.50 Å, 1 In at 2.53 Å and 1 Li at 2.67 Å"}, "shortest_distances_of_other_pairs_Å": {"In–V": 3.67}, "lowest_mixture_of_other_formulas": [{"formula": "InCl3", "space_group": "C2/m", "share_of_atoms": 0.444, "formation_energy_eV_per_atom": -1.381, "structure_is_by_analogy": true}, {"formula": "VCl2", "space_group": "P-3m1", "share_of_atoms": 0.278, "formation_energy_eV_per_atom": -1.615, "structure_is_from": "the Materials Project"}, {"formula": "Li6VCl8", "space_group": "Fm-3m", "share_of_atoms": 0.278, "formation_energy_eV_per_atom": -1.971, "structure_is_from": "the Materials Project"}], "energy_above_that_mixture_meV_per_atom": 12}, "notes_on_the_results": {"notes": ["Through its 6 Cl, Li shares corners with 6 In and 6 V. Through its 6 Cl, In shares edges with 3 V, and corners with 6 Li. Through its 6 Cl, V shares edges with 3 In, and corners with 6 Li.", "Occupations of the d shells' natural orbitals, out of 1 for each spin, with U = 1 eV on V: V, majority 0.98 × 3, 0.16 × 2 and minority 0.13 × 2, 0.03 × 3."]}, "run_times": {"relaxation_and_ground_state": ["The learned potential PET-OMat, first guess at the structure, which DFT may not use (18 atoms): 8 s on 4 vCPUs (Intel Xeon).", "r²SCAN+U single point, 6 runs: from 9 s (18 atoms, 18 k-points, light settings) to 50 s (36 atoms, 9 k-points, spin-polarised, light settings) on 4 vCPUs (Intel Xeon), summing to 2.3 min.", "r²SCAN+U single point, 5 runs (spin-polarised): from 13 s (36 atoms, 16 k-points, light settings) to 50 s (36 atoms, 72 k-points) on 16 vCPUs (Intel Xeon), summing to 2.0 min.", "r²SCAN+U relaxation (18 atoms, 32 k-points, spin-polarised, 6 steps): 22 s on 16 vCPUs (Intel Xeon).", "r²SCAN+U single point with band energies, 2 runs (36 atoms, 72 k-points, spin-polarised): 1.8 min (bands at 25 k-points) and 2.0 min (bands at 59 k-points) on 16 vCPUs (Intel Xeon).", "Together these used 1.8 vCPU-hours."]}}